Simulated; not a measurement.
{"formula": "Sm2AlGe6", "space_group": "C2/m", "property": "electric field gradients and quadrupole couplings", "method": {"name": "r²SCAN", "program": "our DFT code", "known_error": "In our tests on 74 crystals, 83 quadrupole couplings of various elements lay typically 10% from the measured ones, and within 25% four times in five, though small ones can be far off."}, "notes": ["The gradients are for atoms at rest. Vzz is the tensor's principal value of largest size. A coupling is the size of eQVzz/h, for the isotope's tabulated quadrupole moment Q (Stone, IAEA, INDC(NDS)-0833, 2021). A site's number counts its element's sites in the structure's order.", "In our tests on five metals of lanthanides with 4f in the core, each relaxed in both codes, our DFT code's and VASP's gradients at atoms other than the lanthanide and Pt differed by up to a quarter, and small ones and their asymmetries by more.", "Any hyperfine field from the 4f moments of Sm is left out.", "The remaining notes are on the crystal's structure and ground state.", "Sm is calculated as trivalent, with its 4f electrons held in the core, so their moment and levels are left out. Its PAW file is pslibrary's, regenerated with an added f projector that was set by agreement with VASP."], "caution": "Some of these results are doubtful; see the notes after them.", "values": {"sites": {"Sm": {"Vzz_1e21_V_per_m2": null}, "Al": {"Vzz_1e21_V_per_m2": -1.07, "asymmetry": 0.8, "Vzz_axis": "along a", "isotope": "27Al", "quadrupole_coupling_size_MHz": 3.8, "highest_NQR_line_MHz": 1.04}, "Ge1": {"Vzz_1e21_V_per_m2": -3.45, "asymmetry": 0.9, "isotope": "73Ge", "quadrupole_coupling_size_MHz": 16.4, "highest_NQR_line_MHz": 2.54}, "Ge2": {"Vzz_1e21_V_per_m2": 9.48, "asymmetry": 0.81, "isotope": "73Ge", "quadrupole_coupling_size_MHz": 44.9, "highest_NQR_line_MHz": 7.07}, "Ge3": {"Vzz_1e21_V_per_m2": -11.3, "asymmetry": 0.66, "isotope": "73Ge", "quadrupole_coupling_size_MHz": 53.8, "highest_NQR_line_MHz": 8.64}, "Ge4": {"Vzz_1e21_V_per_m2": -3.74, "asymmetry": 0.82, "isotope": "73Ge", "quadrupole_coupling_size_MHz": 17.7, "highest_NQR_line_MHz": 2.79}, "Ge5": {"Vzz_1e21_V_per_m2": -4.54, "asymmetry": 0.3, "isotope": "73Ge", "quadrupole_coupling_size_MHz": 21.5, "highest_NQR_line_MHz": 3.56}}}, "structure": {"cell": {"a": 8.316, "b": 8.644, "c": 10.609, "beta": 101.88}, "sites": [["Sm", "8j", 0.0885, 0.2472, 0.3372], ["Al", "4i", 0.1981, 0, 0.8027], ["Ge", "4i", 0.0707, 0, 0.1151], ["Ge", "4i", 0.1462, 0, 0.5611], ["Ge", "4i", 0.3642, 0, 0.4154], ["Ge", "4i", 0.4908, 0, 0.1157], ["Ge", "8j", 0.2184, 0.2874, 0.8845]], "relaxed_in": "r²SCAN", "starting_structure": "a calculated one from the Materials Project"}, "ground_state": {"method": "r²SCAN", "program": "our DFT code", "energy_above_hull_meV_per_atom": 29, "magnetic_order_without_4f_moments": "none"}, "notes_on_the_results": {"notes": ["In 10²¹ V/m², Vzz comes out as +3.79 (asymmetry 0.82) at Sm. That isn't given as a value, since the 4f electrons are frozen as a round shell, which leaves out their own gradient.", "By Löwdin's projections, Al's p orbital along the axis of Vzz holds 0.72 electrons, and the two across it 0.66 each on average. These counts move charge from anions to cations, so they compare only between sites with like neighbours, and to about 0.03 electron. In our tests an imbalance of under 0.2 electron followed the gradient poorly.", "At Ge1, Ge2, Ge3, Ge4 and Ge5, a coarser mesh of k-points may change the gradient by up to a quarter, or by 0.04 × 10²¹ V/m² where it is small.", "Where the asymmetry is near 1, Vzz's sign and axis say little."]}, "run_times": {"this_property": ["Our DFT code, r²SCAN single point with electric field gradients, 2 runs (18 atoms): 32 s (240 k-points) and 43 s (605 k-points) on 16 vCPUs (AMD EPYC).", "Our DFT code, r²SCAN single point (18 atoms, 240 k-points): 32 s on 16 vCPUs (AMD EPYC).", "Together these used 29 vCPU-minutes."]}}